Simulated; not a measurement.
{"formula": "Ba2CrF6", "space_group": "P2_1/c", "property": "magnetic ordering temperature, exchange couplings and magnons", "method": {"name": "r²SCAN+U (U = 1 eV on Cr) fit to collinear orders' energies, with a classical Monte Carlo", "program": "The DFT code and UppASD 6.0.2", "known_error": "On oxides and fluorides with a U it was mostly too low, and came within a quarter of the measured ordering temperature for 7 of 9 in our first test but only 1 of 11 in a second, where it gave 0.1 to 2 times the measured one, and it was far too high for a ferromagnetic iodide."}, "notes": ["These values belong to the calculated collinear order, which may well not be the real one, and another order would have others.", "The couplings are from the energies of collinear orders, with the relaxed crystal held. 18 runs were made, in cells of up to 36 atoms. The k-meshes have 16 to 36 points.", "The magnons are from linear spin-wave theory without anisotropy.", "The Curie–Weiss temperature is much rougher than an ordering temperature, and can have the wrong sign where couplings compete.", "A coupling's neighbours are the number of such pairs that an atom of its first site has, on average.", "With the same couplings, quantum spins S would have mean-field and Curie–Weiss temperatures (S + 1)/S times as large as these classical ones.", "With a U the couplings and magnons may still be too strong. Classical spins order too low, which can hide that in the temperature.", "The remaining notes are on the crystal's structure and ground state.", "In our tests on five chlorides and bromides, the gap in r²SCAN with a U was up to 1.5 eV too narrow. We have tested no fluoride, whose gap may be several eV too narrow.", "r²SCAN+U can choose the wrong magnetic order, or give one to a crystal that really has none."], "caution": "Some of these results are doubtful; see the notes after them.", "values": {"neel_temperature_K": 1.0, "mean_field_temperature_K": 1.5, "curie_weiss_temperature_K": -1.0, "model_keeps_the_order": true, "magnon_bandwidth_meV": 0.21, "fastest_magnon_speed_km_per_s": 0.12, "slowest_magnon_speed_km_per_s": 0.07, "mean_spins_with_what_they_induce_μB": {"Cr": 4.0}, "chief_couplings": [{"pair": "Cr–Cr", "distance_Å": 5.33, "neighbours": 2, "spins": "opposed", "J_meV": -0.11}, {"pair": "Cr–Cr", "distance_Å": 5.95, "neighbours": 4, "spins": "parallel", "J_meV": 0.01}, {"pair": "Cr–Cr", "distance_Å": 6.18, "neighbours": 4, "spins": "opposed", "J_meV": -0.03}, {"pair": "Cr–Cr", "distance_Å": 7.36, "neighbours": 2, "spins": "parallel", "J_meV": 0.0}, {"pair": "Cr–Cr", "distance_Å": 8.05, "neighbours": 2, "spins": "opposed", "J_meV": 0.0}]}, "structure": {"cell": {"a": 5.332, "b": 7.356, "c": 9.362, "beta": 120.93}, "sites": [["Ba", "4e", 0.2878, 0.1127, 0.7284], ["Cr", "2a", 0, 0, 0], ["F", "4e", 0.1493, 0.0306, 0.239], ["F", "4e", 0.2033, 0.6952, 0.0675], ["F", "4e", 0.352, 0.133, 0.0378]], "relaxed_in": "r²SCAN+U (U = 1 eV on Cr)", "starting_structure": "a calculated one from the Alexandria database"}, "ground_state": {"method": "r²SCAN+U", "program": "dft", "energy_above_hull_meV_per_atom": 83, "magnetic_order": "antiferromagnetic", "kind_of_order_is_decided_in_this_method": false}, "notes_on_the_results": {"notes": ["They are fitted to E = −Σ J e·e over pairs of unit vectors, so a positive J favours parallel spins. There are 7 couplings, out to 9.4 Å, which take in those of longer bonds. Of the couplings, 2 are too small to tell from none, and taken as none. The fit has no separate term for one bond within that reach, at 9.09 Å, so its coupling is either missing or taken in by others. The fit misses the energies by 0.00 meV per spin, where those energies span 0.32 meV per spin.", "All of one atom's couplings add up to: Cr +0.38 meV. In such a sum each counts as positive where it favours this order. In the model, parallel spins lie 0.32 meV per spin above this order, with the structure held.", "In the model this order is stable against every small turn, so no spiral, canting or other order lies lower.", "The remaining notes are on the crystal's structure and ground state.", "Another structure of this formula, one from the Materials Project in space group Cmce, lies 49 meV per atom below the crystal.", "The lowest calculated mixture of competing phases rests on the fitted energy of Cr, with which that metal's compounds are usually off by 0.1 eV for each of its atoms, and seldom by over 0.3. Alloys and other metal-rich compounds of Cr are left out in r²SCAN+U, and one of them might lower the mixture.", "The magnetic order is undecided, since the lowest states are too close to rank with confidence.", "The gap depends on the order: in r²SCAN+U and on the same k-points, another state, with a net moment of 4.0 μB per formula unit, has a gap that is 0.06 eV narrower."]}, "run_times": {"this_property": ["r²SCAN+U single point, 17 runs (spin-polarised): from 10 s (18 atoms, 36 k-points) to 37 s (36 atoms, 24 k-points) on 16 vCPUs (Intel Xeon), summing to 6.0 min.", "r²SCAN+U single point (18 atoms, 36 k-points, spin-polarised): 24 s on 4 vCPUs (Intel Xeon).", "UppASD, classical Heisenberg Monte Carlo temperature scan with the model's ground state and spin waves (4 spins and 28 couplings per cell, supercells of some thousands of spins): 18 s on 16 vCPUs (AMD EPYC).", "Together these used 1.7 vCPU-hours."]}}